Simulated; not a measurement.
{"conductor": "W (bcc)", "boundary": "Σ3 (111)[1-10] symmetric tilt boundary", "disorientation_deg": 60.0, "guest": "N", "series": ["The resistance that guests add to the Σ3 (111)[1-10] symmetric tilt boundary of W (bcc)", "The resistance that N adds to conductors' grain boundaries"], "method": "Landauer transmission at zero bias between two semi-infinite perfect crystals, from plane-wave PAW DFT in our DFT code, in r²SCAN, PBEsol, LAK (the meta-GGA of Lebeda, Aschebrock and Kümmel) and PBEsol+SOC (with spin–orbit coupling), all on one structure. The junction's potential comes from a slab of 54 atoms, with about 15 Å or more of each crystal, k-points that span 38 Å or more, a Gaussian smearing of 0.1 eV and no search for lower electronic states. Each crystal's potential comes from a bulk run of its own. The plane waves fade out smoothly around 510 eV in r²SCAN, 480 eV in PBEsol, 570 eV in LAK and 480 eV in PBEsol+SOC. The conductance per area, G, is averaged over the electrons' energies at 300 K, with the atoms at rest, and is summed over 1,585 inequivalent k-points in r²SCAN, which the program refined. With G₁ and G₂ the perfect crystals' ballistic conductances, the specific resistance is 1/G − (1/G₁ + 1/G₂)/2, a formula that takes the arriving electrons' directions to be randomised. 1 fΩ m² is 10⁻¹⁵ Ω m². Those sizes and methods are of the cell with 5.75 guests per nm². The clean boundary has the same cutoffs, in its own repeat.", "structure_found_by": "The clean boundary is flat, ordered and at 0 K. 3,312 trials on interatomic potentials, ranked by the learned potential PET-MAD, proposed its forms. r²SCAN relaxed the best in a periodic bicrystal, whose boundaries are about 14 Å apart, and this is the lowest that ended soundly, or the simplest that ties with it. It was then set between two perfect crystals at r²SCAN's lattice, which were held at the offset of that bicrystal's grains, and r²SCAN relaxed the 20 Å between them again, in a slab with about 7 Å or more of each. At 1.44 guests per nm², a learned potential proposed the guest's sites, r²SCAN relaxed 4 of them, and the lowest sound one was taken. Each denser cell starts from that site in a smaller repeat, with no new search, so it needn't be the lowest form at its coverage, and whether it would form wasn't calculated. Every cell was relaxed as a bicrystal with guests at one of its two boundaries, whose grains could part and slide, and then between perfect crystals as the clean one was. The guests are an ordered array, and not a random one. The dilute guest had no moment over 0.1 μB, so no cell has spin.", "tests": "On 15 ordered grain boundaries in 11 conductors, 25 Å of each crystal in the slab changed the resistance by at most 0.5%. Relaxing a region about 10 Å thicker around each of those boundaries changed its resistance by at most 2%. As a second code, SIESTA with TBtrans repeated 200 of our smaller ordered boundaries in PBEsol, on the same structures and by the same formula. Of those, 95 had a guest, and 183 were drawn at random. It gave no result on 2 more. Our DFT code's whole resistance differed from SIESTA's by a median 1.3%, and by at most 20%. In seven null tests, in which the guest was the host's own atom in a shaken supercell, the resistance came within 1.5% of the clean boundary's, and our margin for a real change is twice that. Without the refined run, what the guests add in the main method moved by a median 0.2% of the clean boundary's resistance, and by at most 3%, in 51 cells of 19 cases. A null test at copper's coherent twin was then 3.6% off, so without that run the margin is 7% at a boundary that reflects under a tenth.", "lab_check": "We found no usable measurement of what a known amount of an impurity adds to a boundary's resistance. On elemental metals' clean boundaries this method missed its lab check, as in earlier studies, since real polycrystals resisted up to several times as much.", "the_dilute_site": {"about": "In r²SCAN, PBEsol and RPBE, on r²SCAN's structures, scaled to each method's lattice, at a fixed length and at 0 K. A negative energy favours the boundary over the guest's lowest site in the bulk. In 20 tests, twice the area moved such an energy by about 0.04 eV on average (3 to 6% of the mean size), and by 0.2 eV at most. The lab check above isn't of these energies.", "sort": "an added atom", "distance_from_the_boundary's_plane_A": 0.0, "segregation_energy_eV": {"r²SCAN": -3.28, "PBEsol": -3.17, "RPBE": -2.97}}, "by_coverage": [{"guests_per_nm2": 1.44, "guests'_spacing_along_their_rows_and_between_those_A": [9.0, 7.7], "doubts": ["Some of these results are doubtful; see the notes after them."], "results": {"r²SCAN": {"specific_resistance_fOhm_m2": 1.34, "conductance_per_fOhm_m2": 0.3971, "perfect_crystal's_ballistic_conductance_per_fOhm_m2": 0.846, "percent_of_channels_reflected": 53.1, "program's_estimate_of_the_k_sum's_error_in_the_conductance_percent": 0.9}, "PBEsol": {"specific_resistance_fOhm_m2": 1.27, "conductance_per_fOhm_m2": 0.4252, "perfect_crystal's_ballistic_conductance_per_fOhm_m2": 0.928, "percent_of_channels_reflected": 54.2, "program's_estimate_of_the_k_sum's_error_in_the_conductance_percent": 0.8}, "LAK": {"specific_resistance_fOhm_m2": 1.55, "conductance_per_fOhm_m2": 0.3444, "perfect_crystal's_ballistic_conductance_per_fOhm_m2": 0.737, "percent_of_channels_reflected": 53.3, "program's_estimate_of_the_k_sum's_error_in_the_conductance_percent": 0.8}, "PBEsol+SOC": {"specific_resistance_fOhm_m2": 1.36, "conductance_per_fOhm_m2": 0.3816, "perfect_crystal's_ballistic_conductance_per_fOhm_m2": 0.79, "percent_of_channels_reflected": 51.7, "program's_estimate_of_the_k_sum's_error_in_the_conductance_percent": 0.8}}, "clean_boundary's_specific_resistance_fOhm_m2": {"r²SCAN": 1.47, "PBEsol": 1.41, "LAK": 1.67, "PBEsol+SOC": 1.44}, "added_resistance_fOhm_m2": {"r²SCAN": -0.13, "PBEsol": -0.14, "LAK": -0.13, "PBEsol+SOC": -0.09}, "added_as_percent_of_the_clean": {"r²SCAN": -9, "PBEsol": -10, "LAK": -8, "PBEsol+SOC": -6}, "agreement": "All 4 methods with a value have it lower the resistance, by 6% to 10%.", "in_r²SCAN": {"guest's_neighbours_within_1.25_times_its_shortest_bonds_A": {"W": [2.13, 2.13, 2.15, 2.15, 2.2, 2.2]}, "widening_over_the_clean_boundary_A": 0.01, "grains'_slide_from_the_start_A": 0.0, "largest_change_in_a_distance_under_3.5_A_from_the_start_A": 0.01, "guest's_Bader_charge_e": -1.59}, "notes_on_the_results": {"doubts": ["In r²SCAN and PBEsol and LAK and PBEsol+SOC this cell or the clean one lacks the second, refined self-consistent run, so their difference is less sure."]}}, {"guests_per_nm2": 2.87, "guests'_spacing_along_their_rows_and_between_those_A": [4.5, 7.8], "doubts": ["Some of these results are doubtful; see the notes after them."], "results": {"r²SCAN": {"specific_resistance_fOhm_m2": 1.28, "conductance_per_fOhm_m2": 0.4067, "perfect_crystal's_ballistic_conductance_per_fOhm_m2": 0.845, "percent_of_channels_reflected": 51.9, "program's_estimate_of_the_k_sum's_error_in_the_conductance_percent": 0.7}, "PBEsol": {"specific_resistance_fOhm_m2": 1.2, "conductance_per_fOhm_m2": 0.4405, "perfect_crystal's_ballistic_conductance_per_fOhm_m2": 0.93, "percent_of_channels_reflected": 52.6, "program's_estimate_of_the_k_sum's_error_in_the_conductance_percent": 0.8}, "LAK": {"specific_resistance_fOhm_m2": 1.47, "conductance_per_fOhm_m2": 0.3534, "perfect_crystal's_ballistic_conductance_per_fOhm_m2": 0.737, "percent_of_channels_reflected": 52.0, "program's_estimate_of_the_k_sum's_error_in_the_conductance_percent": 0.7}, "PBEsol+SOC": {"specific_resistance_fOhm_m2": 1.39, "conductance_per_fOhm_m2": 0.3773, "perfect_crystal's_ballistic_conductance_per_fOhm_m2": 0.792, "percent_of_channels_reflected": 52.4, "program's_estimate_of_the_k_sum's_error_in_the_conductance_percent": 0.9}}, "clean_boundary's_specific_resistance_fOhm_m2": {"r²SCAN": 1.47, "PBEsol": 1.41, "LAK": 1.67, "PBEsol+SOC": 1.44}, "added_resistance_fOhm_m2": {"r²SCAN": -0.19, "PBEsol": -0.22, "LAK": -0.2, "PBEsol+SOC": -0.06}, "added_as_percent_of_the_clean": {"r²SCAN": -13, "PBEsol": -15, "LAK": -12, "PBEsol+SOC": -4}, "agreement": "All 4 methods with a value have it lower the resistance, by 4% to 15%.", "in_r²SCAN": {"guest's_neighbours_within_1.25_times_its_shortest_bonds_A": {"W": [2.12, 2.12, 2.15, 2.15, 2.25, 2.25]}, "widening_over_the_clean_boundary_A": 0.02, "grains'_slide_from_the_start_A": 0.0, "largest_change_in_a_distance_under_3.5_A_from_the_start_A": 0.14, "guest's_Bader_charge_e": -1.6}, "notes_on_the_results": {"doubts": ["The methods differ by more than twofold on what the guest adds, so its size is unsettled.", "In r²SCAN and PBEsol and LAK and PBEsol+SOC this cell or the clean one lacks the second, refined self-consistent run, so their difference is less sure."]}}, {"guests_per_nm2": 5.75, "guests'_spacing_along_their_rows_and_between_those_A": [4.5, 3.9], "doubts": ["Some of these results are doubtful; see the notes after them."], "results": {"r²SCAN": {"specific_resistance_fOhm_m2": 1.8, "conductance_per_fOhm_m2": 0.3349, "perfect_crystal's_ballistic_conductance_per_fOhm_m2": 0.845, "percent_of_channels_reflected": 60.4, "program's_estimate_of_the_k_sum's_error_in_the_conductance_percent": 0.9}, "PBEsol": {"specific_resistance_fOhm_m2": 1.54, "conductance_per_fOhm_m2": 0.3822, "perfect_crystal's_ballistic_conductance_per_fOhm_m2": 0.929, "percent_of_channels_reflected": 58.9, "program's_estimate_of_the_k_sum's_error_in_the_conductance_percent": 0.9}, "LAK": {"specific_resistance_fOhm_m2": 2.19, "conductance_per_fOhm_m2": 0.2817, "perfect_crystal's_ballistic_conductance_per_fOhm_m2": 0.737, "percent_of_channels_reflected": 61.8, "program's_estimate_of_the_k_sum's_error_in_the_conductance_percent": 0.7}, "PBEsol+SOC": {"specific_resistance_fOhm_m2": 1.92, "conductance_per_fOhm_m2": 0.3142, "perfect_crystal's_ballistic_conductance_per_fOhm_m2": 0.792, "percent_of_channels_reflected": 60.3, "program's_estimate_of_the_k_sum's_error_in_the_conductance_percent": 1.0}}, "clean_boundary's_specific_resistance_fOhm_m2": {"r²SCAN": 1.47, "PBEsol": 1.41, "LAK": 1.67, "PBEsol+SOC": 1.44}, "added_resistance_fOhm_m2": {"r²SCAN": 0.33, "PBEsol": 0.13, "LAK": 0.52, "PBEsol+SOC": 0.48}, "added_as_percent_of_the_clean": {"r²SCAN": 23, "PBEsol": 9, "LAK": 31, "PBEsol+SOC": 33}, "agreement": "All 4 methods with a value have it raise the resistance, by 9% to 33%.", "in_r²SCAN": {"guest's_neighbours_within_1.25_times_its_shortest_bonds_A": {"W": [2.1, 2.1, 2.16, 2.16, 2.25, 2.26]}, "widening_over_the_clean_boundary_A": 0.03, "grains'_slide_from_the_start_A": 0.0, "largest_change_in_a_distance_under_3.5_A_from_the_start_A": 0.15, "guest's_Bader_charge_e": -1.6}, "notes_on_the_results": {"doubts": ["The methods differ by more than twofold on what the guest adds, so its size is unsettled.", "In r²SCAN and PBEsol and LAK and PBEsol+SOC this cell or the clean one lacks the second, refined self-consistent run, so their difference is less sure."]}}], "the_boundary": {"about": "In r²SCAN, for the clean boundary in the periodic bicrystal. A bond joins atoms within 3.83 Å. An atom is disturbed if its neighbours lie, as a root mean square, over a tenth of the shortest bond from their places in either grain.", "lattice_constants_A": [3.169, 3.169, 3.169], "energy_J_m2": 2.584, "excess_volume_A3_per_A2": 0.36, "repeat's_area_A2": 17.4, "the_boundary's_plane_is": "a mirror", "disturbed_atoms_per_nm2": 28.7, "net_bonds_missing_per_nm2": 23.0, "shortest_distances_A": {"bicrystal": {"W–W": 2.49}, "bulk": {"W–W": 2.74}}}, "structure_at_5.75_guests_per_nm2": {"guest's_place_among_the_atoms_between_counted_from_0": 11, "repeat_in_the_plane_A": [[4.4816, 0.0, 0.0], [2.2408, 3.8812, 0.0]], "lower_crystal": {"fills_the_heights_below_A": 4.297, "vectors_A": [[2.2408, -3.8812, 0.0], [4.4816, 0.0, 0.0], [2.2408, -1.2937, 0.9148]], "atoms_A": [["W", 4.477, 2.599, 6.584]]}, "atoms_between_A": [["W", 2.236, 1.306, 4.753], ["W", 4.477, 0.011, 5.673], ["W", 4.477, 2.598, 6.58], ["W", 2.236, 1.302, 7.496], ["W", 4.477, 0.009, 8.42], ["W", 4.477, 2.59, 9.339], ["W", 2.236, 1.3, 10.225], ["W", 4.477, 0.007, 11.183], ["W", 4.477, 2.581, 12.168], ["W", 2.236, 1.307, 12.819], ["W", 2.235, 3.78, 14.106], ["N", 4.478, 3.524, 14.106], ["W", 2.236, 1.307, 15.394], ["W", 4.477, 2.582, 16.045], ["W", 4.476, 0.007, 17.03], ["W", 2.236, 1.301, 17.988], ["W", 4.476, 2.591, 18.874], ["W", 4.476, 0.01, 19.793], ["W", 2.235, 1.303, 20.717], ["W", 4.476, 2.599, 21.633], ["W", 4.476, 0.012, 22.54], ["W", 2.235, 1.307, 23.46]], "upper_crystal": {"fills_the_heights_above_A": 23.916, "vectors_A": [[-2.2408, 3.8812, 0.0], [-4.4816, 0.0, 0.0], [-2.2408, 1.2937, 0.9148]], "atoms_A": [["W", 2.235, 1.307, 20.714]]}}, "run_times": ["r²SCAN relaxation between two leads, in our DFT code, 2 runs (37 to 38 atoms): 25 to 126 s each on 16 vCPUs (AMD EPYC, Intel Xeon).", "r²SCAN relaxation of a bicrystal and its third vector, in our DFT code, 2 runs (120 to 121 atoms): 77 to 225 s each on 32 vCPUs (Intel Xeon).", "r²SCAN relaxation between two leads, in our DFT code, 2 runs (75 to 149 atoms): 125 to 357 s each on 32 vCPUs (AMD EPYC).", "r²SCAN transmission in our DFT code, 2 runs (107 to 213 atoms): 2,161 to 10,497 s each on 32 vCPUs (Intel Xeon).", "PBEsol transmission in our DFT code, 2 runs (107 to 213 atoms): 5,335 to 10,370 s each on 32 vCPUs (Intel Xeon).", "LAK transmission in our DFT code, 2 runs (107 to 213 atoms): 2,485 to 22,514 s each on 32 vCPUs (AMD EPYC).", "PBEsol+SOC transmission in our DFT code, 2 runs (107 to 213 atoms): 748 to 2,913 s each on one H100.", "r²SCAN transmission in our DFT code, 2 runs (53 to 54 atoms): 263 to 2,376 s each on 16 vCPUs (Intel Xeon, Intel Xeon 6975P-C).", "PBEsol transmission in our DFT code, 2 runs (53 to 54 atoms): 576 to 2,451 s each on 16 vCPUs (Intel Xeon).", "LAK transmission in our DFT code, 2 runs (53 to 54 atoms): 334 to 1,585 s each on 16 vCPUs (AMD EPYC, Intel Xeon).", "PBEsol+SOC transmission in our DFT code, 2 runs (53 to 54 atoms): 635 to 5,234 s each on 32 vCPUs (Intel Xeon).", "r²SCAN relaxation of a bicrystal and its third vector, in our DFT code, 4 runs (30 to 61 atoms): 18 to 284 s each on 16 vCPUs (AMD EPYC 9755, Intel Xeon, Intel Xeon Platinum 8488C)."]}